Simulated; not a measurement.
{"series": "H that takes the H off one passivated site (at H108, a dangling bond on Si, backed by three Si) in a stack of Al₂O₃ on Si(001), by that H", "what_changes": "that H", "about": "These values are gathered from the members' own records, and the series may have further members that aren't given here. A pair of members is compared in the methods that have both. The methods disagree on it if two put it in opposite orders, each by more than any stated margin, and it's otherwise too close to tell if one is within that margin. Signs are counted likewise. A percentage is null where the mean size is within the margin. Agreement between methods doesn't show that they're right.", "quantities": [{"quantity": "the barrier from the start, in eV", "methods_and_checks": ["Plane-wave PAW DFT, with waves that fade out about a cutoff of 510 eV and end at 561, the one k-point (¼, ¼, ¼) and 0.01 eV of Gaussian smearing. A learned potential proposed each route, and r²SCAN and HSE06 each relaxed its ends and its elastic band, unless a member's note says otherwise. The other hybrids are single points on HSE06's path, and the other functionals on r²SCAN's. Each member has its own lowest route, so the partner atoms can differ, as well as what the series changes. A route has a start and an end. Each is this route's own local minimum, with the reactants or the products side by side, and their lowest form can lie well under it. A site alone was relaxed once from the clean stack's structure, with no search for lower forms. Against 10 measured activation energies of H₂'s reaction with dangling bonds and of the H's loss, with zero-point terms, HSE06 was 0.35 eV off on average (16% of their size). That missed our marks, but beat predicting no change between like cases. The others' mean misses were: HISS 0.36 eV (17%), r²SCAN 0.39 eV (18%). At the Si and Ge of a channel, its barriers counted from H₂ in the gas were on average 0.33 eV too low (21%), and its energies to free an H atom 0.48 eV too high (18%). Some of the measured barriers count from H₂ dissolved in the oxide, which could move that first error by 0.1 eV (6%) either way. Those are all in Si, SiGe, SiC or SiO₂, and no other material's, passivant's or step's energy was checked. For Al₂O₃ on Si(001), the HSE06 barrier for holes from Si into amorphous Al₂O₃, as a mean over its interfaces, is 0.44 eV (14%) under the median of 4 laboratories' measurements, which span 0.8 eV. For Al₂O₃ on Si(001), the HSE06 barrier for electrons from the valence edge of Si into amorphous Al₂O₃, as a mean over its interfaces, is 0.74 eV (22%) under the median of 2 laboratories' measurements. On Al₂O₃ on Si(001): The disorder of so small a cell leaves a built-in field of about 0.7 V/nm in the film, in HSE06, which shifts its levels with depth."], "members": [{"member": "H in a bond of the channel, with the charge +1", "note": "The step is Si–H + H in a bond of the channel → bare Si + H₂, in a cell of charge +1. In r²SCAN the program warned that an end may lie above its minimum, which would make the barrier from it too low. In r²SCAN the path from the end has to climb at least 1.43 eV out of a well past the top, which is more than its barrier. So no rate is given that way. In r²SCAN the path passes a well of at least 1.43 eV, so it is more than one step, and only one of its tops was climbed. In r²SCAN the path dips at least 1.43 eV under its start on that side of the top, so the barrier from that dip is higher. In r²SCAN the path dips at least 0.30 eV under its end on that side of the top, so the barrier from that dip is higher. HSE06 gave no path of its own. Its end relaxed to quite another structure. The hybrids' values are single points on r²SCAN's path.", "HSE06": 0.4, "HISS": 0.49, "r²SCAN": 0.34}, {"member": "H in a bond of the channel, with the charge −1", "note": "The step is Si–H + H in a bond of the channel → bare Si + H₂, in a cell of charge −1. In HSE06 Si97 doesn't end bare, but bonded to Al127 too. In HSE06 and r²SCAN H257 starts on Si102 alone, and not midway in a bond. In r²SCAN another route's end, with the products placed otherwise, lies 0.31 eV under this one's, so the barrier from there is that much higher.", "HSE06": 2.06, "HISS": 2.32, "r²SCAN": 1.97}, {"member": "a proton on an anion", "note": "The step is Si–H + H on an anion → bare Si + H₂, in a cell of charge +1. In HSE06 the end reacted as it relaxed, so it was relaxed again with Si97–H256 and O216–H257 held apart, at about a learned potential's distance. It is no minimum, and energies that count from it depend on that distance. In HSE06 the program warned that the band's barrier is doubtful. In HSE06 no point of the path is higher than its end, which stands for the top. In r²SCAN the end lies under 0.03 eV below the top, and so is hardly a minimum.", "HSE06": 2.04, "HISS": 2.19, "r²SCAN": 1.81}], "agreement": {"margin": 0.05, "all methods": {"on_each_member's_sign": {"agree": 3, "disagree": 0}, "on_each_pair's_order": {"agree": 2, "disagree": 0, "too_close_to_tell": 1}}, "HISS against HSE06": {"on_each_member's_sign": {"agree": 3, "disagree": 0}, "on_each_pair's_order": {"agree": 2, "disagree": 0, "too_close_to_tell": 1}, "mean_difference": 0.167, "mean_absolute_difference_as_percent_of_the_mean_size": 11.1, "mean_absolute_difference_in_changes_between_members_as_percent_of_their_mean_size": 10.2}, "r²SCAN against HSE06": {"on_each_member's_sign": {"agree": 3, "disagree": 0}, "on_each_pair's_order": {"agree": 2, "disagree": 0, "too_close_to_tell": 1}, "mean_difference": -0.127, "mean_absolute_difference_as_percent_of_the_mean_size": 8.4, "mean_absolute_difference_in_changes_between_members_as_percent_of_their_mean_size": 10.2}}}, {"quantity": "the reverse barrier, in eV", "methods_and_checks": ["Plane-wave PAW DFT, with waves that fade out about a cutoff of 510 eV and end at 561, the one k-point (¼, ¼, ¼) and 0.01 eV of Gaussian smearing. A learned potential proposed each route, and r²SCAN and HSE06 each relaxed its ends and its elastic band, unless a member's note says otherwise. The other hybrids are single points on HSE06's path, and the other functionals on r²SCAN's. Each member has its own lowest route, so the partner atoms can differ, as well as what the series changes. A route has a start and an end. Each is this route's own local minimum, with the reactants or the products side by side, and their lowest form can lie well under it. A site alone was relaxed once from the clean stack's structure, with no search for lower forms. Against 10 measured activation energies of H₂'s reaction with dangling bonds and of the H's loss, with zero-point terms, HSE06 was 0.35 eV off on average (16% of their size). That missed our marks, but beat predicting no change between like cases. The others' mean misses were: HISS 0.36 eV (17%), r²SCAN 0.39 eV (18%). At the Si and Ge of a channel, its barriers counted from H₂ in the gas were on average 0.33 eV too low (21%), and its energies to free an H atom 0.48 eV too high (18%). Some of the measured barriers count from H₂ dissolved in the oxide, which could move that first error by 0.1 eV (6%) either way. Those are all in Si, SiGe, SiC or SiO₂, and no other material's, passivant's or step's energy was checked. For Al₂O₃ on Si(001), the HSE06 barrier for holes from Si into amorphous Al₂O₃, as a mean over its interfaces, is 0.44 eV (14%) under the median of 4 laboratories' measurements, which span 0.8 eV. For Al₂O₃ on Si(001), the HSE06 barrier for electrons from the valence edge of Si into amorphous Al₂O₃, as a mean over its interfaces, is 0.74 eV (22%) under the median of 2 laboratories' measurements. On Al₂O₃ on Si(001): The disorder of so small a cell leaves a built-in field of about 0.7 V/nm in the film, in HSE06, which shifts its levels with depth."], "members": [{"member": "H in a bond of the channel, with the charge +1", "note": "The step is Si–H + H in a bond of the channel → bare Si + H₂, in a cell of charge +1. In r²SCAN the program warned that an end may lie above its minimum, which would make the barrier from it too low. In r²SCAN the path from the end has to climb at least 1.43 eV out of a well past the top, which is more than its barrier. So no rate is given that way. In r²SCAN the path passes a well of at least 1.43 eV, so it is more than one step, and only one of its tops was climbed. In r²SCAN the path dips at least 1.43 eV under its start on that side of the top, so the barrier from that dip is higher. In r²SCAN the path dips at least 0.30 eV under its end on that side of the top, so the barrier from that dip is higher. HSE06 gave no path of its own. Its end relaxed to quite another structure. The hybrids' values are single points on r²SCAN's path.", "HSE06": 0.05, "HISS": 0.03, "r²SCAN": 0.08}, {"member": "H in a bond of the channel, with the charge −1", "note": "The step is Si–H + H in a bond of the channel → bare Si + H₂, in a cell of charge −1. In HSE06 Si97 doesn't end bare, but bonded to Al127 too. In HSE06 and r²SCAN H257 starts on Si102 alone, and not midway in a bond. In r²SCAN another route's end, with the products placed otherwise, lies 0.31 eV under this one's, so the barrier from there is that much higher.", "HSE06": 1.12, "HISS": 1.29, "r²SCAN": 1.01}, {"member": "a proton on an anion", "note": "The step is Si–H + H on an anion → bare Si + H₂, in a cell of charge +1. In HSE06 the end reacted as it relaxed, so it was relaxed again with Si97–H256 and O216–H257 held apart, at about a learned potential's distance. It is no minimum, and energies that count from it depend on that distance. In HSE06 the program warned that the band's barrier is doubtful. In HSE06 no point of the path is higher than its end, which stands for the top. In r²SCAN the end lies under 0.03 eV below the top, and so is hardly a minimum.", "HSE06": 0.0, "HISS": 0.0, "r²SCAN": 0.01}], "agreement": {"margin": 0.05, "all methods": {"on_each_member's_sign": {"agree": 1, "disagree": 0, "too_close_to_tell": 2}, "on_each_pair's_order": {"agree": 2, "disagree": 0, "too_close_to_tell": 1}}, "HISS against HSE06": {"on_each_member's_sign": {"agree": 1, "disagree": 0, "too_close_to_tell": 2}, "on_each_pair's_order": {"agree": 2, "disagree": 0, "too_close_to_tell": 1}, "mean_difference": 0.05, "mean_absolute_difference_as_percent_of_the_mean_size": 16.2, "mean_absolute_difference_in_changes_between_members_as_percent_of_their_mean_size": 17.0}, "r²SCAN against HSE06": {"on_each_member's_sign": {"agree": 1, "disagree": 0, "too_close_to_tell": 2}, "on_each_pair's_order": {"agree": 2, "disagree": 0, "too_close_to_tell": 1}, "mean_difference": -0.0233, "mean_absolute_difference_as_percent_of_the_mean_size": 12.8, "mean_absolute_difference_in_changes_between_members_as_percent_of_their_mean_size": 12.5}}}, {"quantity": "the reaction energy, in eV", "methods_and_checks": ["Plane-wave PAW DFT, with waves that fade out about a cutoff of 510 eV and end at 561, the one k-point (¼, ¼, ¼) and 0.01 eV of Gaussian smearing. A learned potential proposed each route, and r²SCAN and HSE06 each relaxed its ends and its elastic band, unless a member's note says otherwise. The other hybrids are single points on HSE06's path, and the other functionals on r²SCAN's. Each member has its own lowest route, so the partner atoms can differ, as well as what the series changes. A route has a start and an end. Each is this route's own local minimum, with the reactants or the products side by side, and their lowest form can lie well under it. A site alone was relaxed once from the clean stack's structure, with no search for lower forms. Against 10 measured activation energies of H₂'s reaction with dangling bonds and of the H's loss, with zero-point terms, HSE06 was 0.35 eV off on average (16% of their size). That missed our marks, but beat predicting no change between like cases. The others' mean misses were: HISS 0.36 eV (17%), r²SCAN 0.39 eV (18%). At the Si and Ge of a channel, its barriers counted from H₂ in the gas were on average 0.33 eV too low (21%), and its energies to free an H atom 0.48 eV too high (18%). Some of the measured barriers count from H₂ dissolved in the oxide, which could move that first error by 0.1 eV (6%) either way. Those are all in Si, SiGe, SiC or SiO₂, and no other material's, passivant's or step's energy was checked. For Al₂O₃ on Si(001), the HSE06 barrier for holes from Si into amorphous Al₂O₃, as a mean over its interfaces, is 0.44 eV (14%) under the median of 4 laboratories' measurements, which span 0.8 eV. For Al₂O₃ on Si(001), the HSE06 barrier for electrons from the valence edge of Si into amorphous Al₂O₃, as a mean over its interfaces, is 0.74 eV (22%) under the median of 2 laboratories' measurements. On Al₂O₃ on Si(001): The disorder of so small a cell leaves a built-in field of about 0.7 V/nm in the film, in HSE06, which shifts its levels with depth."], "members": [{"member": "H in a bond of the channel, with the charge +1", "note": "The step is Si–H + H in a bond of the channel → bare Si + H₂, in a cell of charge +1. In r²SCAN the program warned that an end may lie above its minimum, which would make the barrier from it too low. In r²SCAN the path from the end has to climb at least 1.43 eV out of a well past the top, which is more than its barrier. So no rate is given that way. In r²SCAN the path passes a well of at least 1.43 eV, so it is more than one step, and only one of its tops was climbed. In r²SCAN the path dips at least 1.43 eV under its start on that side of the top, so the barrier from that dip is higher. In r²SCAN the path dips at least 0.30 eV under its end on that side of the top, so the barrier from that dip is higher. HSE06 gave no path of its own. Its end relaxed to quite another structure. The hybrids' values are single points on r²SCAN's path.", "HSE06": 0.36, "HISS": 0.46, "r²SCAN": 0.26}, {"member": "H in a bond of the channel, with the charge −1", "note": "The step is Si–H + H in a bond of the channel → bare Si + H₂, in a cell of charge −1. In HSE06 Si97 doesn't end bare, but bonded to Al127 too. In HSE06 and r²SCAN H257 starts on Si102 alone, and not midway in a bond. In r²SCAN another route's end, with the products placed otherwise, lies 0.31 eV under this one's, so the barrier from there is that much higher.", "HSE06": 0.94, "HISS": 1.03, "r²SCAN": 0.96}, {"member": "a proton on an anion", "note": "The step is Si–H + H on an anion → bare Si + H₂, in a cell of charge +1. In HSE06 the end reacted as it relaxed, so it was relaxed again with Si97–H256 and O216–H257 held apart, at about a learned potential's distance. It is no minimum, and energies that count from it depend on that distance. In HSE06 the program warned that the band's barrier is doubtful. In HSE06 no point of the path is higher than its end, which stands for the top. In r²SCAN the end lies under 0.03 eV below the top, and so is hardly a minimum.", "HSE06": 2.04, "HISS": 2.19, "r²SCAN": 1.8}], "agreement": {"margin": 0.05, "all methods": {"on_each_member's_sign": {"agree": 3, "disagree": 0}, "on_each_pair's_order": {"agree": 3, "disagree": 0}}, "HISS against HSE06": {"on_each_member's_sign": {"agree": 3, "disagree": 0}, "on_each_pair's_order": {"agree": 3, "disagree": 0}, "mean_difference": 0.113, "mean_absolute_difference_as_percent_of_the_mean_size": 10.2, "mean_absolute_difference_in_changes_between_members_as_percent_of_their_mean_size": 3.6}, "r²SCAN against HSE06": {"on_each_member's_sign": {"agree": 3, "disagree": 0}, "on_each_pair's_order": {"agree": 3, "disagree": 0}, "mean_difference": -0.107, "mean_absolute_difference_as_percent_of_the_mean_size": 10.8, "mean_absolute_difference_in_changes_between_members_as_percent_of_their_mean_size": 15.5}}}]}